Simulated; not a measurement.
{"material": "Ta₂Se on Si(001)", "family": "metallic compounds on silicon and germanium", "design": {"semiconductor": "Si", "face": "(001)", "contact": "Ta2Se"}, "name": "Ta₂Se on Si(001)", "semiconductor": "Si", "semiconductor_face": "(001)", "contact": "Ta2Se", "contact_structure": "relaxed from COD 1540056", "contact_space_group": "P4/nmm", "spin": "none, so any magnetic order is left out", "terminating_element": null, "segregated_element": null, "method": "Periodic cells of alternating semiconductor and contact, each with two interfaces and its own orientation of the contact, which takes the strain. The learned potential PET-MAD chose each cell's endings and arrangement. Our DFT code then relaxed all but the semiconductor's middle in r²SCAN (PAW, 480 eV). A barrier joins r²SCAN's Fermi level to the bulk's HSE06 band edges through the electrostatic potential in that middle, with spin–orbit coupling in the valence edge. It and the interface energy are means of the cell's two interfaces. The interface energy is against the bulk semiconductor and the strained contact, whose strain energy is the learned potential's, at the chemical potentials given, which are in the middle of any range that is left free, and against the pure element for any added atoms. That with no reservoir has each cell at the potentials that favour it least, of those that the two crystals allow. A relaxation has settled once its forces are under 0.12 eV/Å and the next step promises under 0.03 eV, or once they are under 0.35 eV/Å and two steps have gained under 0.03 eV.", "check_against_measurements": {"summary": "This method failed its comparison with measurements on such contacts. Against published barriers of 12 compound contacts on Si and Ge, half of them sputtered nitrides and most with one reading, it was 0.30 eV off (root mean square). The difference between two contacts was 0.36 eV off, which is worse than the 0.26 eV of predicting none, and had the right sign in only 7 of 18 pairs that differ by 0.2 eV or more. Three of the nitrides, including the worst miss, had an amorphous layer at the interface, which the calculation lacks, but it fails without them too. SiGe and interface energies are unchecked. So these values are this method's, and aren't known to be a real contact's.", "properties": {}}, "notes": ["every interface is clean and at 0 K; the search lets the outer 3 to 4 Å of each crystal mix, which for a reactive metal can take up most or all of the contact, as that may be only 11 Å thick", "the search is short and can miss the lowest arrangement, and the barriers have no image lowering or band bending", "the k-mesh is shifted to leave out the zone's centre, so states at a band's very edge aren't sampled; a negative barrier means that the Fermi level lies in the band, and its size is rough", "VASP supplied the band edges' small steps from the k-mesh to the true extrema, and the spin–orbit shift"], "caution": "Some of these results are doubtful; see the notes after them.", "electron_barrier_eV": 0.42, "hole_barrier_eV": 0.7, "hse06_band_gap_eV": 1.12, "interface_energy_J_per_m2": 1.09, "interface_energy_with_no_reservoir_J_per_m2": 1.14, "values_are": "means over the cells", "cells_without_a_result": 0, "barrier_standard_error_eV": 0.14, "barrier_standard_error_is": "from the 0.14 eV by which such a contact's cells usually scatter", "chemical_potentials_against_the_elements_eV": {"Si": 0.0, "Ta": -0.39, "Se": -0.79}, "cells": [{"contact_face": "(001)", "contact_strains_percent": [1.9, 1.9], "area_angstrom2": 59.2, "formula": "Se20Si71Ta41", "electron_barrier_eV": 0.42, "hole_barrier_eV": 0.7, "interface_energy_J_per_m2": 1.09, "rough_electron_barriers_at_the_semiconductors_upper_and_lower_faces_from_the_field_in_its_middle_eV": [0.54, 0.3], "depth_of_the_deepest_atom_whose_bonding_differs_from_the_bulks_angstrom": 5.4, "k_mesh": [4, 4, 1], "largest_force_eV_per_angstrom": 0.117, "relaxation_settled": true, "thickest_mixed_layer_angstrom": 1.9, "contact_atoms": 61, "contact_atoms_over_3.6_angstrom_from_the_semiconductors": 40, "structure_from_the_learned_potential": {"lattice_angstrom": [[7.693, 0.0, 0.0], [0.0, 7.693, 0.0], [1.535, -0.989, 42.742]], "species": ["Se", "Se", "Se", "Se", "Se", "Ta", "Ta", "Ta", "Ta", "Ta", "Ta", "Ta", "Ta", "Ta", "Ta", "Si", "Si", "Si", "Si", "Si", "Si", "Si", "Si", "Ta", "Si", "Si", "Si", "Si", "Si", "Si", "Si", "Si", "Si", "Si", "Si", "Si", "Si", "Si", "Si", "Si", "Si", "Si", "Si", "Si", "Si", "Si", "Si", "Si", "Si", "Si", "Si", "Si", "Si", "Si", "Si", "Si", "Si", "Si", "Si", "Si", "Si", "Si", "Si", "Si", "Si", "Si", "Si", "Si", "Si", "Si", "Si", "Si", "Si", "Si", "Si", "Si", "Si", "Si", "Si", "Si", "Si", "Si", "Si", "Si", "Si", "Si", "Si", "Ta", "Ta", "Ta", "Ta", "Ta", "Ta", "Ta", "Ta", "Ta", "Ta", "Se", "Se", "Se", "Se", "Se", "Se", "Se", "Se", "Se", "Se", "Ta", "Ta", "Ta", "Ta", "Ta", "Ta", "Ta", "Ta", "Ta", "Ta", "Ta", "Ta", "Ta", "Ta", "Ta", "Ta", "Ta", "Ta", "Ta", "Ta", "Se", "Se", "Se", "Se", "Se"], "cartesian_positions_angstrom": [[7.71, 3.678, -14.474], [3.099, 5.184, -14.438], [1.553, 0.58, -14.554], [6.164, 6.734, -14.387], [4.64, 2.106, -14.431], [2.303, 2.836, -13.343], [6.994, 1.349, -13.341], [5.413, 4.404, -13.322], [0.828, 6.031, -13.3], [3.812, 7.526, -13.289], [7.727, 3.645, -11.668], [3.09, 5.202, -11.636], [1.595, 0.57, -11.66], [6.166, 6.688, -11.558], [4.636, 2.109, -11.587], [6.908, 1.36, -10.785], [2.35, 3.011, -10.754], [5.385, 4.371, -10.688], [0.77, 5.901, -10.668], [3.913, 7.371, -10.614], [0.572, 2.606, -9.189], [2.827, 1.265, -9.24], [2.368, 5.67, -8.962], [0.169, -0.019, -8.923], [5.409, 1.966, -8.924], [6.01, 5.896, -8.871], [1.83, 3.885, -7.536], [5.754, 3.904, -7.564], [2.194, 7.49, -7.464], [5.662, 0.065, -7.501], [3.804, 3.828, -6.193], [3.927, -0.007, -6.0], [-0.041, 3.87, -6.125], [0.022, 0.004, -6.162], [3.846, 5.77, -4.76], [3.846, 1.923, -4.76], [0.0, 5.77, -4.76], [0.0, 1.923, -4.76], [5.77, 1.923, -3.4], [5.77, 5.77, -3.4], [1.923, 1.923, -3.4], [1.923, 5.77, -3.4], [5.77, 3.846, -2.04], [5.77, 7.693, -2.04], [1.923, 3.846, -2.04], [1.923, 7.693, -2.04], [0.0, 0.0, -0.68], [0.0, 3.846, -0.68], [3.846, 0.0, -0.68], [3.846, 3.846, -0.68], [0.0, 1.923, 0.68], [0.0, 5.77, 0.68], [3.846, 1.923, 0.68], [3.846, 5.77, 0.68], [1.923, 5.77, 2.04], [1.923, 1.923, 2.04], [5.77, 5.77, 2.04], [5.77, 1.923, 2.04], [1.923, 7.693, 3.4], [1.923, 3.846, 3.4], [5.77, 7.693, 3.4], [5.77, 3.846, 3.4], [3.846, 3.846, 4.76], [3.846, 0.0, 4.76], [0.0, 3.846, 4.76], [0.0, 0.0, 4.76], [3.846, 5.769, 6.147], [3.846, 1.922, 6.121], [7.69, 5.769, 6.182], [7.69, 1.923, 6.053], [1.868, 1.97, 7.42], [5.821, 1.869, 7.426], [1.95, 5.788, 7.556], [5.738, 5.746, 7.56], [1.94, 0.104, 8.812], [5.748, 3.735, 8.818], [1.849, 3.817, 8.897], [5.84, 0.024, 8.906], [3.895, 0.703, 10.057], [3.785, 3.14, 10.059], [0.087, 7.699, 10.296], [7.608, 3.815, 10.295], [7.687, 5.752, 11.77], [6.21, 1.179, 11.876], [1.477, 2.627, 11.879], [4.661, 4.351, 11.895], [3.042, 7.155, 11.898], [3.846, 1.906, 12.662], [0.761, 0.355, 12.868], [6.93, 3.454, 12.87], [2.295, 4.973, 12.912], [5.397, 6.534, 12.918], [7.695, 5.755, 14.465], [4.602, 4.229, 14.522], [6.163, 1.143, 14.537], [3.089, 7.287, 14.522], [1.531, 2.684, 14.535], [3.843, 1.908, 15.599], [0.763, 0.366, 15.67], [6.922, 3.449, 15.674], [5.379, 6.516, 15.689], [2.307, 4.993, 15.688], [6.155, 1.133, 18.42], [3.08, 7.288, 18.422], [7.694, 5.748, 18.428], [4.616, 4.208, 18.422], [1.541, 2.67, 18.42], [5.39, 6.518, 19.602], [2.315, 4.978, 19.601], [6.929, 3.438, 19.6], [3.853, 1.901, 19.593], [0.776, 0.365, 19.601], [6.161, 1.13, 21.206], [3.084, 7.285, 21.206], [7.7, 5.747, 21.207], [4.623, 4.208, 21.206], [1.545, 2.67, 21.205], [5.392, 6.516, 22.714], [2.316, 4.977, 22.713], [6.931, 3.438, 22.713], [3.853, 1.899, 22.712], [0.778, 0.361, 22.713], [6.163, 1.135, 24.318], [3.087, 7.29, 24.324], [7.704, 5.751, 24.317], [4.626, 4.212, 24.315], [1.548, 2.672, 24.316], [5.398, 6.516, 25.499], [2.314, 4.977, 25.497], [6.931, 3.442, 25.5], [3.857, 1.906, 25.497], [0.774, 0.364, 25.5]]}, "structure_relaxed_in_r2scan": {"lattice_angstrom": [[7.693, 0.0, 0.0], [0.0, 7.693, 0.0], [1.548, -0.983, 43.115]], "species": ["Se", "Se", "Se", "Se", "Se", "Ta", "Ta", "Ta", "Ta", "Ta", "Ta", "Ta", "Ta", "Ta", "Ta", "Si", "Si", "Si", "Si", "Si", "Si", "Si", "Si", "Ta", "Si", "Si", "Si", "Si", "Si", "Si", "Si", "Si", "Si", "Si", "Si", "Si", "Si", "Si", "Si", "Si", "Si", "Si", "Si", "Si", "Si", "Si", "Si", "Si", "Si", "Si", "Si", "Si", "Si", "Si", "Si", "Si", "Si", "Si", "Si", "Si", "Si", "Si", "Si", "Si", "Si", "Si", "Si", "Si", "Si", "Si", "Si", "Si", "Si", "Si", "Si", "Si", "Si", "Si", "Si", "Si", "Si", "Si", "Si", "Si", "Si", "Si", "Si", "Ta", "Ta", "Ta", "Ta", "Ta", "Ta", "Ta", "Ta", "Ta", "Ta", "Se", "Se", "Se", "Se", "Se", "Se", "Se", "Se", "Se", "Se", "Ta", "Ta", "Ta", "Ta", "Ta", "Ta", "Ta", "Ta", "Ta", "Ta", "Ta", "Ta", "Ta", "Ta", "Ta", "Ta", "Ta", "Ta", "Ta", "Ta", "Se", "Se", "Se", "Se", "Se"], "cartesian_positions_angstrom": [[7.695, 3.719, -14.531], [3.103, 5.163, -14.495], [1.48, 0.581, -14.571], [6.112, 6.706, -14.238], [4.61, 2.037, -14.549], [2.294, 2.837, -13.412], [6.958, 1.444, -13.352], [5.339, 4.262, -13.367], [0.858, 6.0, -13.268], [3.726, 7.531, -13.305], [7.726, 3.622, -11.669], [3.068, 5.222, -11.65], [1.566, 0.562, -11.631], [6.146, 6.647, -11.502], [4.61, 2.095, -11.618], [6.872, 1.341, -10.802], [2.35, 2.997, -10.796], [5.352, 4.356, -10.758], [0.738, 5.883, -10.642], [3.891, 7.376, -10.635], [0.564, 2.6, -9.189], [2.801, 1.271, -9.247], [2.392, 5.656, -8.963], [0.145, 0.005, -8.946], [5.329, 1.925, -8.92], [6.02, 5.87, -8.888], [1.849, 3.876, -7.548], [5.778, 3.874, -7.587], [2.187, 7.466, -7.478], [5.66, 0.044, -7.491], [3.819, 3.829, -6.199], [3.915, -0.007, -6.004], [-0.025, 3.861, -6.128], [0.036, 0.014, -6.175], [3.846, 5.77, -4.76], [3.846, 1.923, -4.76], [0.0, 5.77, -4.76], [0.0, 1.923, -4.76], [5.77, 1.923, -3.4], [5.77, 5.77, -3.4], [1.923, 1.923, -3.4], [1.923, 5.77, -3.4], [5.77, 3.846, -2.04], [5.77, 7.693, -2.04], [1.923, 3.846, -2.04], [1.923, 7.693, -2.04], [0.0, 0.0, -0.68], [0.0, 3.846, -0.68], [3.846, 0.0, -0.68], [3.846, 3.846, -0.68], [0.0, 1.923, 0.68], [0.0, 5.77, 0.68], [3.846, 1.923, 0.68], [3.846, 5.77, 0.68], [1.923, 5.77, 2.04], [1.923, 1.923, 2.04], [5.77, 5.77, 2.04], [5.77, 1.923, 2.04], [1.923, 7.693, 3.4], [1.923, 3.846, 3.4], [5.77, 7.693, 3.4], [5.77, 3.846, 3.4], [3.846, 3.846, 4.76], [3.846, 0.0, 4.76], [0.0, 3.846, 4.76], [0.0, 0.0, 4.76], [3.845, 5.769, 6.124], [3.846, 1.923, 6.121], [7.691, 5.769, 6.181], [7.691, 1.923, 6.056], [1.873, 1.985, 7.422], [5.817, 1.854, 7.423], [1.964, 5.787, 7.537], [5.725, 5.745, 7.537], [1.963, 0.104, 8.791], [5.725, 3.734, 8.792], [1.838, 3.841, 8.908], [5.849, -0.004, 8.908], [3.912, 0.647, 10.089], [3.774, 3.186, 10.089], [0.108, 7.702, 10.265], [7.58, 3.819, 10.264], [7.692, 5.759, 11.686], [6.202, 1.204, 11.872], [1.486, 2.62, 11.87], [4.697, 4.329, 11.9], [2.996, 7.187, 11.9], [3.845, 1.912, 12.604], [0.73, 0.371, 12.815], [6.96, 3.45, 12.816], [2.292, 4.945, 12.858], [5.398, 6.57, 12.858], [7.697, 5.76, 14.394], [4.573, 4.303, 14.483], [6.18, 1.119, 14.524], [3.124, 7.222, 14.483], [1.516, 2.709, 14.524], [3.847, 1.913, 15.522], [0.8, 0.393, 15.639], [6.894, 3.433, 15.64], [5.401, 6.545, 15.686], [2.294, 4.975, 15.687], [6.155, 1.136, 18.506], [3.079, 7.292, 18.504], [7.697, 5.751, 18.507], [4.622, 4.21, 18.505], [1.546, 2.673, 18.507], [5.386, 6.521, 19.682], [2.315, 4.983, 19.68], [6.929, 3.443, 19.681], [3.851, 1.904, 19.681], [0.774, 0.367, 19.68], [6.158, 1.133, 21.297], [3.081, 7.288, 21.296], [7.697, 5.75, 21.297], [4.62, 4.211, 21.297], [1.543, 2.674, 21.297], [5.389, 6.519, 22.79], [2.312, 4.98, 22.789], [6.928, 3.442, 22.789], [3.85, 1.903, 22.79], [0.774, 0.363, 22.79], [6.158, 1.138, 24.406], [3.085, 7.291, 24.404], [7.699, 5.751, 24.399], [4.62, 4.211, 24.402], [1.542, 2.672, 24.403], [5.393, 6.517, 25.584], [2.31, 4.981, 25.583], [6.929, 3.443, 25.584], [3.851, 1.906, 25.586], [0.773, 0.362, 25.585]]}}], "notes_on_the_results": {"notes": ["in its cell the two crystals have mixed, so the interface isn't abrupt: the barrier there is that of the mixed layer found, and not of the contact's own crystal and face, and the interface energy includes the heat of that reaction, as far as this thin cell and short search let it go", "the search could add or remove atoms at the chemical potentials given, as if from a reservoir, and the interface energy includes what that gained; had the two crystals been their only source, with pure elements left over, the same cells would give 1.14 J/m², or less if those elements reacted in turn"]}, "run_times": ["structure search with the learned potential PET-MAD (132 atoms): 778 s on 16 vCPUs (AMD EPYC).", "r²SCAN relaxation in our DFT code (132 atoms): 292 s on 16 vCPUs (Intel Xeon).", "r²SCAN single point in our DFT code (132 atoms): 1,253 s on 16 vCPUs (Intel Xeon)."]}